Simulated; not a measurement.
{"formula": "CsCuAm2Se4", "space_group": "Cmcm", "property": "relaxed structure and formation energy", "method": {"name": "r²SCAN+rVV10", "program": "dft", "known_error": "On compounds of Pa to Cm in our tests, with or without rVV10, it missed over 50 measured formation enthalpies by 0.07 to 0.08 eV per atom and 147 volumes by 2.2% on average."}, "notes": ["DFT took every step of the relaxation. No distortion of lower symmetry was looked for, except any that an order of spins or orbitals brings, so the crystal may be unstable against one.", "The values with spin–orbit coupling rest on a further run, with no atom moved and the spins started along c. All the others leave it out. With Pa to Cm we haven't tested the coupling's effect on the formation energy against measurement, and it can differ much between functionals and between programs.", "The hull is built from a list of measured and predicted phases of these elements, in the same method. Most of those were relaxed by a learned potential and then loosely by DFT, which in a few left the potential's cell as it was.", "In our tests the cohesive energies of 22 transition metals missed by 0.4 eV per atom on average, and a compound carries its elements' errors in proportion.", "In our tests the cohesive energies of Th to Cm missed by up to 1 eV per atom.", "The density takes Am's mass number as 243.", "The states at the Fermi level are averaged over about 0.1 eV.", "A label such as Se1 counts that element's sites, in the structure's order.", "Our list of phases has no other structure of this formula, so none was compared.", "Nearly all the compounds of Am from which the hull is built are copies of like elements' compounds, so a missing competing phase is likelier than usual.", "A partly filled 5f shell has several states in r²SCAN, and a calculation can end in one that is up to 0.1 eV per atom above the lowest, with another gap and another ranking of the magnetic orders. In our tests against measurement, r²SCAN bound trivalent americium too weakly, by about 0.8 eV for each Am atom, and tetravalent by 0.4. So it can make americium divalent where it really isn't.", "The moments on americium are the spins alone, without the orbital moment. In trivalent americium, the usual kind, the orbital moment cancels the spin, so americium may really have no moment.", "Americium has no stable isotope, so this crystal is radioactive.", "r²SCAN puts the filled 5f levels of americium too high and the empty ones too low, which can close a gap, and then makes its magnetic order unreliable.", "r²SCAN+rVV10 can give a metal moments that are too large, or that the real one lacks, and can choose the wrong order."], "caution": "Some of these results are doubtful; see the notes after them.", "structure": {"cell": {"a": 4.204, "b": 14.736, "c": 14.471}, "sites": [["Cs", "4c", 0, 0.1041, 0.25], ["Cu", "4c", 0, 0.8325, 0.25], ["Am", "8f", 0, 0.3664, 0.0577], ["Se", "4a", 0, 0, 0], ["Se", "4c", 0, 0.4175, 0.25], ["Se", "8f", 0, 0.2584, 0.6105]], "relaxed_in": "r²SCAN+rVV10", "before_relaxation": {"source": "a guess, made by putting other elements into another crystal's structure, with its cell estimated from like compounds, by learned potentials and a fit to DFT's volumes", "space_group": "Cmcm", "cell": {"a": 4.254, "b": 14.913, "c": 14.602}, "sites": [["Cs", "4c", 0, 0.1061, 0.25], ["Cu", "4c", 0, 0.8356, 0.25], ["Am", "8f", 0, 0.3655, 0.0616], ["Se", "4a", 0, 0, 0], ["Se", "4c", 0, 0.4228, 0.25], ["Se", "8f", 0, 0.2597, 0.611]]}}, "values": {"formation_energy_eV_per_atom": -1.538, "energy_above_hull_meV_per_atom": 0, "cohesive_energy_eV_per_atom": 4.16, "band_gap_eV": 0.0, "states_at_fermi_level_per_eV_per_atom": 0.62, "unenhanced_sommerfeld_coefficient_mJ_per_K2_per_mol_of_atoms": 1.47, "density_g_per_cm3": 7.4, "volume_Å3_per_atom": 28.01, "magnetic_order": "ferromagnetic", "kind_of_order_is_decided_in_this_method": true, "net_moment_μB_per_formula_unit": 12.0, "formation_energy_with_spin_orbit_eV_per_atom": -1.554, "band_gap_with_spin_orbit_eV": 0.0, "states_at_fermi_level_with_spin_orbit_per_eV_per_atom": 0.86, "dimensions_of_bonding": 3, "is_polar": false, "nearest_neighbours_Å": {"Cu–Se": 2.42, "Am–Se": 2.88, "Cs–Se": 3.46}, "neighbours": {"Cs": "8 Se (2 at 3.46, 4 at 3.55 and 2 at 3.93 Å) [1 more Se at 4.62 Å]", "Cu": "4 Se (2 at 2.42 and 2 at 2.45 Å) [CuSe₄ tetrahedron, angles 106 to 118°]", "Am": "6 Se at 2.88 to 3.00 Å [AmSe₆ octahedron, angles 83 to 97°]", "Se1": "4 Am at 3.00 Å and 2 Cs at 3.93 Å", "Se2": "2 Cu at 2.45 Å (118° apart), 2 Am at 2.88 Å and 2 Cs at 3.46 Å", "Se3": "1 Cu at 2.42 Å, 3 Am (2 at 2.90 and 1 at 2.91 Å) and 2 Cs at 3.55 Å"}, "shortest_distances_of_other_pairs_Å": {"Cu–Am": 3.52, "Cs–Cu": 3.97}, "lowest_mixture_of_other_formulas": [{"formula": "Am3Se4", "space_group": "I-43d", "share_of_atoms": 0.438, "formation_energy_eV_per_atom": -2.002, "structure_is_by_analogy": true}, {"formula": "CsCu2Se2", "space_group": "I4/mmm", "share_of_atoms": 0.312, "formation_energy_eV_per_atom": -0.67, "structure_is_by_analogy": true}, {"formula": "CsAmSe2", "space_group": "P6_3/mmc", "share_of_atoms": 0.25, "formation_energy_eV_per_atom": -1.771, "structure_is_by_analogy": true}], "energy_above_that_mixture_meV_per_atom": -10}, "notes_on_the_results": {"notes": ["Through its 4 Se, Cu shares edges with 4 Am, and corners with 2 Cu (Cu–Se–Cu 118°) and 2 Am. Through its 6 Se, Am shares edges with 2 Cu and 5 Am, and corners with 1 Cu and 3 Am (Am–Se–Am 150 to 180°). That count leaves out Cs.", "The formation energy is relative to bcc Cs, fcc Cu, double hcp Am (antiferromagnetic in r²SCAN+rVV10, unlike the real metal) and trigonal Se.", "The relaxed crystal is itself among the listed phases, one built by analogy with a form of CsNd₂CuSe₄.", "Spin–orbit coupling's change in the states at the Fermi level is so large that it may come from a sharp peak in the density of states, and is then unreliable."]}, "run_times": {"relaxation_and_ground_state": ["r²SCAN+rVV10 single point (16 atoms, 24 k-points, spin-polarised): 4.0 min on 4 vCPUs (Intel Xeon).", "r²SCAN+rVV10 single point, 15 runs (spin-polarised): from 98 s (16 atoms, 96 k-points, light settings) to 4.0 min (32 atoms, 48 k-points, light settings) on 16 vCPUs, summing to 40 min.", "r²SCAN+rVV10 relaxation, 2 runs (spin-polarised): 7.8 min (16 atoms, 80 k-points, 7 steps) and 15 min (32 atoms, 60 k-points, 6 steps) on 16 vCPUs (Intel Xeon).", "r²SCAN+rVV10 single point with band energies, 3 runs (16 atoms, 192 k-points, spin-polarised): from 3.0 min (bands at 15 k-points) to 5.3 min (bands at 130 k-points) on 16 vCPUs (Intel Xeon), summing to 12 min.", "r²SCAN+rVV10 single point with density of states (16 atoms, 40 k-points, 320-point k-mesh for the density of states, spin-polarised): 2.1 min on 16 vCPUs (Intel Xeon).", "r²SCAN+rVV10+SOC single point with density of states (16 atoms, 40 k-points, 320-point k-mesh for the density of states): 15 min on 16 vCPUs (Intel Xeon).", "Together these used 24 vCPU-hours."]}}